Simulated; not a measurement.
{"formula": "LiNb3Rh4Bi4", "space_group": "I-42m", "property": "orbital make-up of the electronic states", "method": {"name": "r²SCAN, with Löwdin's projections of the states", "program": "our DFT code", "known_error": "In our tests on 61 crystals, our DFT code and VASP agreed within 0.05 eV on a centre and 1 point on a share nine times in ten, but another choice of orbitals often changes a share by 10 to 60% of itself, and typically moves a centre by 0.1 eV, or by 0.3 for an early metal's d and 0.7 for a metal's p."}, "notes": ["Our DFT code projects the states on free atoms' orbitals, made orthogonal by Löwdin's method, and our own script averages over energy, so counts and shares are approximate.", "A shell's centre is the mean energy of the middle 80% of its filled states, over all its element's atoms, and its marks are the means around their 10% and 90% points. Its count includes its share of the bonds, so a formally empty shell has one too.", "Energies are from the valence-band top, and states are counted down to −12 eV, or −17 for Nb 4d, Bi 6s and Bi 6p. A shell may have gaps between its marks, so its centre is a mean and needn't be a level. Weight in a distant band can pull a mark far out, and the centre too.", "The shares of the highest filled and the lowest empty state are means over any states that are degenerate with them. Those within 0.3 eV can differ, since a flatter band nearby can outweigh that state.", "The rest of the states lies in shells that aren't named, such as most elements' outer s, or in no orbital, as between the atoms. Most metals' empty p shells aren't projected on, so their neighbours' counts and shares take in part of that weight.", "These states are calculated without spin–orbit coupling, which would split Bi 6p."], "caution": "The crystal's structure or ground state is in some doubt; see the notes after the results.", "values": {"filled_shells": {"Nb 4d": {"electrons_per_atom": 4.1, "centre_eV": -2.24, "lower_mark_eV": -5.0, "upper_mark_eV": -0.5}, "Rh 4d": {"electrons_per_atom": 8.4, "centre_eV": -2.84, "lower_mark_eV": -4.4, "upper_mark_eV": -1.3}, "Bi 6s": {"electrons_per_atom": 1.6, "centre_eV": -11.41, "lower_mark_eV": -11.9, "upper_mark_eV": -8.1}, "Bi 6p": {"electrons_per_atom": 3.5, "centre_eV": -3.18, "lower_mark_eV": -5.1, "upper_mark_eV": -0.7}}, "shares_within_0.3_eV_of_the_valence_band_top_percent": {"Nb 4d": 39, "Bi 6p": 27, "Rh 4d": 27, "Bi 6s": 1, "the rest": 6}, "shares_within_0.3_eV_of_the_conduction_band_bottom_percent": {"Nb 4d": 82, "Rh 4d": 7, "Bi 6p": 5, "Bi 6s": 4, "the rest": 3}, "shares_of_the_highest_filled_state_percent": {"Nb 4d": 49, "Bi 6p": 29, "Rh 4d": 17, "the rest": 5}, "shares_of_the_lowest_empty_state_percent": {"Nb 4d": 93, "Rh 4d": 5, "Bi 6s": 1, "the rest": 1}}, "structure": {"cell": {"a": 6.294, "c": 12.488}, "sites": [["Li", "2a", 0, 0, 0], ["Nb", "2b", 0, 0, 0.5], ["Nb", "4d", 0, 0.5, 0.25], ["Rh", "8i", 0.2309, 0.2309, 0.3688], ["Bi", "4c", 0, 0.5, 0], ["Bi", "4e", 0, 0, 0.2331]], "relaxed_in": "r²SCAN", "starting_structure": "a calculated one from the Open Quantum Materials Database"}, "ground_state": {"method": "r²SCAN", "program": "our DFT code", "energy_above_hull_meV_per_atom": 0, "magnetic_order": "none"}, "notes_on_the_results": {"notes": ["The remaining notes are on the crystal's structure and ground state.", "Spin–orbit coupling narrows the gap in r²SCAN little, if at all. In our tests on such compounds of Pb, Bi or Po, that gap was typically 20 to 30% narrower than HSE06's, which may itself be too wide."]}, "run_times": {"this_property": ["Our DFT code, r²SCAN single point with density of states (12 atoms, 5×5×5 k-mesh, 10×10×10 k-mesh for the density of states): 42 s on 16 vCPUs (Intel Xeon)."]}}